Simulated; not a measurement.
{"material": "amorphous SiO₂/largely crystalline HfO₂ with an oxide layer of 75% Y and 25% Tl", "family": "dipole layers between amorphous silica and largely crystalline hafnia", "design": {"dopant": "Tl", "codopant": "Y", "share": 75}, "added_cations_1e14_per_cm2": {"Tl": 1.81, "Y": 5.44}, "method": "Learned potentials made this structure. NEP89 quenched the two films, and PET-MAD relaxed them, and then, with every mass set to 25 u, melted the middle of the stack at 5000 K, held it at 3200 K for 4.5 ps, cooled it to 1400 K in 9 ps and then to 100 K, and relaxed it. r²SCAN at 500 eV (PAW, Γ point, dipole correction) then relaxed it for up to 12 steps, towards 0.12 eV/Å. Atoms tagged 0 stayed where the potentials put them, and those tagged 2 moved as one body. The undoped stacks' and crystalline oxides' values were calculated beforehand in the DFT code, with the same PAW files. A threshold shift is the vacuum step of a blank, which is the same stack with a layer of HfO₂, less this stack's.", "check_against_measurements": "This method missed its check: for six elements, differences between mean shifts were 0.32 V off, where 0.25 was allowed and predicting no change gives 0.44. That supports a large change's direction, and not its size. The other quantities are unchecked. No measured shift was compared for Tl. Measured with Y alone, in other stacks: −0.14 V for 0.1 nm of its oxide, and −0.22 V for 0.7 nm (Zheng et al., IEEE Transactions on Electron Devices, 2022).", "limits": "There is no silicon channel, gate metal or fixed charge, and the layer was put at the interface by hand. The potentials have no explicit long-range electrostatics. PET-MAD's energies favour large dipoles more than r²SCAN's do, so it probably exaggerates differences between layers. The slab's free faces can set its gap. The melt's height is fixed by an assumed volume for each oxide, which the added thickness mostly repeats.", "note": "This is one small glass. Its step scatters from glass to glass by 0.6 to 1.2 V, depending on the layer, so only the mean of many is a prediction. A state's shares are as the DFT code divides it among the atoms, and another division would give other shares.", "zero_of_the_shifts": "The blank only adds HfO₂ to HfO₂, which should shift nothing, yet its vacuum step lies 0.26 ± 0.05 V from that of the stack with no layer, for an unknown cause. So the zero of these shifts is unsure by about that much, and those from the blank were mostly more negative than the measured ones.", "threshold_shift_of_all_cells_V": {"mean": -0.614, "standard_error": 0.071, "cells": 126, "mean_from_the_stack_with_no_layer": -0.345}, "r2SCAN": {"vacuum_step_hafnia_less_silica_eV": -1.324, "slab_gap_eV": 4.442, "highest_filled_state_shares": {"O": 0.88, "Si": 0.0, "Hf": 0.04, "Y": 0.01, "Tl": 0.07}, "lowest_empty_state_shares": {"O": 0.4, "Si": 0.0, "Hf": 0.6, "Y": 0.0, "Tl": 0.0}, "threshold_shift_V": -0.042, "largest_force_left_eV_per_angstrom": 0.112, "dopants": {"Tl": {"effective_coordination_number": 3.93, "oxygen_bond_angstrom": 2.763, "share_of_its_oxygens_on_Si": 0.44, "share_of_its_oxygens_on_Hf": 0.44}, "Y": {"effective_coordination_number": 4.88, "oxygen_bond_angstrom": 2.243, "share_of_its_oxygens_on_Si": 0.3, "share_of_its_oxygens_on_Hf": 0.7}}, "Si_O_Si_bridges": 42, "oxygens_on_one_Si": 12, "O_O_bonds": 0}, "structure_from_the_learned_potentials": {"cell_angstrom": [10.5, 10.5, 29.0], "elements": "O O O O O Si Si O Si Si Si Si O O O O O O Si O O O Si O Si Si O Si Si O O O O O O Si O O O O Si O O O O Si Si Si O O O Si Si Si O O O O O O O Si O O O Si O O Si Si O O Hf O O O Hf Hf O O O O Hf O O Hf O O Hf O Hf O O O Hf O O O O O Hf Hf O O O O O O O Hf O O O O O O O Hf Hf Hf Hf O O O O O Hf O O Hf Hf O O Hf Hf O O Hf Hf O Hf Hf O O O Y O O Y Y Y O O Y O Tl O O O Y Tl O", "tags": "000111011101001011000011101100111010001100010100101011000010011110001111122112112121112111222211122221122222211211121122211122222212112112111221111111111111111111", "positions_angstrom": [[0.65, 7.372, 8.516], [7.923, 1.244, 8.745], [8.606, 9.774, 5.732], [2.878, 2.779, 13.139], [3.108, 9.787, 10.235], [7.974, 6.767, 9.857], [7.054, 9.508, 6.175], [6.804, 6.968, 10.922], [8.108, 2.826, 9.155], [5.275, 7.189, 11.386], [3.577, 5.791, 7.107], [0.139, 8.211, 19.185], [9.646, 9.429, 8.04], [1.666, 3.479, 5.18], [8.952, 8.032, 10.017], [0.365, 2.667, 7.278], [0.143, 4.539, 12.164], [4.42, 6.222, 10.399], [6.63, 6.561, 6.91], [2.725, 1.775, 6.802], [2.504, 6.864, 6.508], [7.392, 6.573, 8.355], [3.06, 2.287, 11.636], [1.77, 1.358, 11.174], [6.833, 3.063, 11.889], [6.426, 0.661, 8.482], [5.551, 0.384, 9.769], [9.338, 4.307, 11.217], [10.016, 9.482, 6.472], [9.395, 3.806, 5.408], [9.424, 3.084, 10.111], [8.935, 5.545, 10.276], [5.122, 8.867, 11.423], [0.58, 0.2, 6.289], [7.125, 1.59, 12.478], [1.262, 1.297, 7.292], [8.175, 3.65, 7.72], [7.003, 2.709, 5.481], [6.846, 3.16, 10.207], [3.277, 3.608, 10.616], [0.353, 3.848, 6.132], [1.536, 0.612, 8.72], [5.041, 6.431, 7.199], [4.242, 1.052, 11.801], [3.737, 4.37, 6.361], [9.951, 7.452, 14.246], [5.783, 1.675, 5.79], [3.136, 2.977, 5.796], [8.14, 4.006, 12.281], [4.432, 2.27, 5.063], [10.371, 1.476, 20.288], [7.929, 3.869, 6.134], [3.148, 5.233, 10.15], [1.696, 0.063, 10.185], [6.676, 9.743, 7.748], [6.801, 7.912, 6.005], [5.627, 1.62, 7.425], [6.175, 0.134, 5.349], [5.032, 6.77, 12.886], [0.434, 5.36, 6.748], [0.163, 8.031, 6.055], [10.253, 8.547, 9.248], [0.545, 9.443, 10.369], [5.526, 3.634, 12.697], [0.391, 7.094, 12.909], [0.928, 6.899, 6.961], [2.892, 5.455, 8.539], [7.207, 5.324, 6.023], [4.536, 10.244, 10.814], [1.25, 5.738, 12.501], [1.959, 5.897, 11.04], [7.573, 4.019, 16.148], [4.121, 3.999, 14.16], [1.523, 0.13, 21.924], [10.267, 8.235, 23.934], [6.825, 6.713, 20.362], [6.616, 7.66, 18.651], [3.27, 1.546, 22.407], [10.293, 4.266, 19.438], [1.747, 1.69, 18.287], [6.772, 0.176, 23.879], [7.516, 9.544, 18.656], [10.268, 6.795, 22.41], [10.174, 8.96, 14.871], [6.388, 3.899, 20.236], [8.165, 4.515, 19.979], [5.019, 7.909, 22.12], [4.934, 8.956, 18.606], [1.451, 0.225, 19.76], [5.236, 3.718, 17.761], [5.02, 9.382, 23.509], [8.531, 5.381, 21.924], [3.27, 0.177, 23.88], [8.516, 7.907, 22.122], [3.504, 2.499, 17.203], [3.315, 0.86, 20.259], [3.141, 0.684, 16.207], [6.766, 8.235, 23.937], [5.019, 2.66, 22.117], [6.771, 5.425, 23.879], [5.02, 4.132, 23.508], [1.617, 5.353, 19.689], [1.357, 5.943, 17.827], [10.272, 5.426, 23.884], [3.27, 5.427, 23.882], [3.27, 8.237, 23.935], [8.531, 0.129, 21.924], [1.522, 5.379, 21.925], [10.272, 0.175, 23.882], [4.185, 9.593, 16.644], [3.266, 6.361, 20.325], [8.52, 2.658, 22.122], [3.058, 3.948, 19.212], [6.923, 7.346, 16.635], [1.602, 8.937, 18.881], [1.519, 7.908, 22.124], [10.326, 3.574, 16.668], [6.19, 5.241, 16.796], [3.268, 6.797, 22.409], [6.767, 6.796, 22.41], [1.52, 9.382, 23.51], [5.134, 6.259, 18.294], [7.838, 5.598, 18.341], [2.924, 3.934, 15.962], [5.024, 0.133, 21.924], [10.272, 2.985, 23.931], [8.52, 9.381, 23.509], [6.768, 2.986, 23.933], [1.523, 2.658, 22.12], [1.522, 4.131, 23.509], [8.601, 0.402, 19.727], [3.272, 2.986, 23.934], [3.074, 8.165, 16.016], [4.741, 4.953, 19.755], [6.769, 1.548, 22.408], [0.122, 6.884, 20.158], [6.75, 1.076, 20.309], [8.523, 4.131, 23.509], [5.098, 0.136, 19.727], [5.408, 9.495, 15.056], [10.386, 2.537, 18.264], [10.271, 1.544, 22.408], [5.021, 5.382, 21.923], [8.362, 2.601, 18.916], [5.002, 5.634, 15.248], [9.729, 5.637, 17.156], [2.352, 5.417, 13.664], [7.514, 0.745, 15.711], [8.796, 9.561, 16.539], [6.228, 7.479, 14.459], [6.909, 2.22, 17.213], [5.02, 1.068, 17.957], [5.016, 2.545, 15.336], [5.955, 0.985, 14.153], [9.727, 7.92, 17.873], [9.519, 2.708, 14.434], [10.051, 9.46, 20.074], [0.101, 6.388, 15.327], [9.602, 0.619, 17.852], [2.32, 6.153, 15.867], [1.858, 9.954, 14.109], [8.353, 7.292, 14.086]]}, "structure_after_r2SCAN": {"cell_angstrom": [10.5, 10.5, 29.0], "elements": "O O O O O Si Si O Si Si Si Si O O O O O O Si O O O Si O Si Si O Si Si O O O O O O Si O O O O Si O O O O Si Si Si O O O Si Si Si O O O O O O O Si O O O Si O O Si Si O O Hf O O O Hf Hf O O O O Hf O O Hf O O Hf O Hf O O O Hf O O O O O Hf Hf O O O O O O O Hf O O O O O O O Hf Hf Hf Hf O O O O O Hf O O Hf Hf O O Hf Hf O O Hf Hf O Hf Hf O O O Y O O Y Y Y O O Y O Tl O O O Y Tl O", "tags": "000111011101001011000011101100111010001100010100101011000010011110001111122112112121112111222211122221122222211211121122211122222212112112111221111111111111111111", "positions_angstrom": [[0.65, 7.372, 8.516], [7.923, 1.244, 8.745], [8.606, 9.774, 5.732], [2.893, 2.685, 13.089], [3.107, 9.737, 10.158], [7.991, 6.726, 9.857], [7.054, 9.508, 6.175], [6.848, 6.871, 10.969], [8.126, 2.819, 9.133], [5.281, 7.104, 11.305], [3.577, 5.791, 7.107], [0.148, 7.964, 18.939], [9.646, 9.429, 8.04], [1.666, 3.479, 5.18], [8.942, 8.008, 10.011], [0.365, 2.667, 7.278], [0.193, 4.473, 12.099], [4.528, 6.063, 10.319], [6.63, 6.561, 6.91], [2.725, 1.775, 6.802], [2.504, 6.864, 6.508], [7.392, 6.573, 8.355], [3.073, 2.201, 11.592], [1.77, 1.29, 11.164], [6.862, 3.04, 11.82], [6.426, 0.661, 8.482], [5.538, 0.401, 9.757], [9.374, 4.265, 11.174], [10.016, 9.482, 6.472], [9.395, 3.806, 5.408], [9.454, 3.042, 10.076], [8.971, 5.507, 10.238], [5.155, 8.781, 11.268], [0.58, 0.2, 6.289], [7.126, 1.546, 12.35], [1.262, 1.297, 7.292], [8.175, 3.65, 7.72], [7.003, 2.709, 5.481], [6.865, 3.191, 10.151], [3.304, 3.504, 10.553], [0.353, 3.848, 6.132], [1.536, 0.612, 8.72], [5.041, 6.431, 7.199], [4.236, 0.943, 11.783], [3.737, 4.37, 6.361], [10.043, 7.391, 14.102], [5.783, 1.675, 5.79], [3.136, 2.977, 5.796], [8.185, 3.948, 12.245], [4.432, 2.27, 5.063], [10.421, 1.225, 20.044], [7.929, 3.869, 6.134], [3.206, 5.135, 10.11], [1.694, 0.014, 10.161], [6.676, 9.743, 7.748], [6.801, 7.912, 6.005], [5.627, 1.62, 7.425], [6.175, 0.134, 5.349], [4.929, 6.751, 12.798], [0.434, 5.36, 6.748], [0.163, 8.031, 6.055], [10.24, 8.532, 9.243], [0.539, 9.412, 10.364], [5.54, 3.614, 12.572], [0.462, 7.035, 12.765], [0.928, 6.899, 6.961], [2.892, 5.455, 8.539], [7.207, 5.324, 6.023], [4.533, 10.171, 10.748], [1.305, 5.66, 12.426], [2.047, 5.825, 10.996], [7.704, 3.87, 15.975], [4.162, 3.893, 14.068], [1.562, -0.12, 21.688], [10.306, 7.985, 23.698], [6.818, 6.558, 20.144], [6.68, 7.454, 18.426], [3.309, 1.297, 22.171], [10.37, 3.992, 19.212], [1.794, 1.43, 18.058], [6.81, -0.073, 23.643], [7.514, 9.36, 18.427], [10.307, 6.545, 22.174], [10.319, 8.883, 14.725], [6.457, 3.708, 20.052], [8.246, 4.236, 19.754], [5.058, 7.66, 21.884], [4.971, 8.754, 18.364], [1.497, -0.032, 19.532], [5.331, 3.532, 17.603], [5.058, 9.133, 23.273], [8.569, 5.131, 21.689], [3.308, -0.072, 23.644], [8.555, 7.657, 21.887], [3.568, 2.334, 17.05], [3.362, 0.611, 20.018], [3.238, 0.564, 15.944], [6.804, 7.986, 23.701], [5.058, 2.411, 21.881], [6.81, 5.176, 23.643], [5.058, 3.883, 23.272], [1.655, 5.117, 19.463], [1.35, 5.737, 17.626], [10.311, 5.176, 23.648], [3.308, 5.178, 23.646], [3.309, 7.987, 23.699], [8.569, -0.12, 21.689], [1.561, 5.13, 21.689], [10.31, -0.075, 23.646], [4.225, 9.458, 16.457], [3.308, 6.118, 20.088], [8.559, 2.408, 21.886], [3.109, 3.714, 18.967], [7.009, 7.116, 16.425], [1.619, 8.68, 18.644], [1.558, 7.658, 21.888], [10.418, 3.323, 16.422], [6.268, 5.044, 16.606], [3.307, 6.548, 22.173], [6.806, 6.547, 22.174], [1.559, 9.133, 23.274], [5.187, 6.07, 18.074], [7.891, 5.389, 18.171], [3.021, 3.813, 15.854], [5.063, -0.116, 21.688], [10.31, 2.736, 23.696], [8.559, 9.132, 23.273], [6.807, 2.737, 23.697], [1.561, 2.408, 21.884], [1.561, 3.882, 23.273], [8.633, 0.182, 19.489], [3.311, 2.736, 23.698], [3.097, 8.062, 15.795], [4.808, 4.743, 19.522], [6.808, 1.298, 22.173], [0.146, 6.644, 19.929], [6.796, 0.864, 20.088], [8.562, 3.882, 23.273], [5.16, -0.084, 19.494], [5.488, 9.323, 14.922], [10.448, 2.285, 18.017], [10.31, 1.295, 22.172], [5.06, 5.133, 21.687], [8.414, 2.381, 18.69], [5.084, 5.503, 15.081], [9.728, 5.367, 16.882], [2.391, 5.311, 13.584], [7.559, 0.574, 15.448], [8.794, 9.353, 16.275], [6.29, 7.341, 14.29], [6.984, 2.027, 16.954], [5.069, 0.876, 17.742], [5.134, 2.429, 15.188], [5.938, 0.827, 13.959], [9.706, 7.688, 17.646], [9.653, 2.38, 14.172], [10.068, 9.224, 19.816], [0.144, 6.277, 15.152], [9.588, 0.414, 17.586], [2.368, 6.046, 15.74], [1.987, 9.772, 13.893], [8.437, 7.314, 13.962]]}, "run_times": ["melt and quench of 2 cells with the learned potential PET-MAD, 64 runs (162 atoms): 1,993 to 5,493 s each on 4 vCPUs (AMD EPYC, Intel Xeon).", "r²SCAN relaxation, 126 runs (162 atoms): 98 to 1,571 s each on 16 vCPUs (AMD EPYC, Intel Xeon).", "HSE06 single point, 3 runs (162 atoms): 834 to 1,563 s each on 16 vCPUs (Intel Xeon)."]}